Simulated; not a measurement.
{"material": "β-Al₀.₂₅Ga₁.₇₅O₃/β-Al₁.₂₅Ga₀.₇₅O₃ on β-Al₀.₂₅Ga₁.₇₅O₃(001)", "family": "junctions of β-Ga₂O₃'s alloys", "design": {"substrate": "beta-Al0.25Ga1.75O3", "face": "001", "first": "beta-Al0.25Ga1.75O3", "second": "beta-Al1.25Ga0.75O3"}, "junction": "β-Al₀.₂₅Ga₁.₇₅O₃/β-Al₁.₂₅Ga₀.₇₅O₃ on β-Al₀.₂₅Ga₁.₇₅O₃(001)", "structure": "β-gallia", "substrate": "β-Al₀.₂₅Ga₁.₇₅O₃", "face": "(001)", "method": {"program": "dft", "version": "0.2.0 for most permittivities and relaxations of superlattices", "settings": "PAW at 520 eV. Each layer is relaxed in r²SCAN as a strained bulk crystal. Its band edges are those of a dielectric-dependent hybrid, which is PBE0 with its share of exact exchange set once to the inverse of the layer's electronic permittivity in r²SCAN. r²SCAN adds the shifts from a finer k-mesh and from spin–orbit coupling. The potentials at the atoms of an r²SCAN superlattice line up the two layers, whose middles are held while the interfaces relax, and the barriers are the mean of its two interfaces'."}, "check_against_measurements": {"summary": "The barrier for electrons was compared with 10 measured junctions of β-(Al,Ga)₂O₃ on β-Ga₂O₃ (Bhuiyan et al., 2020, 2021 and 2023; Wakabayashi et al., 2018), each a valence offset from photoemission plus measured gaps, with up to 52% Al, which was rounded to eighths. Its mean error was 0.07 eV in a value and 0.12 eV in a change between two junctions, but nine of the ten come from one laboratory and are uncertain by 0.15 to 0.2 eV, and four are on (100), which isn't offered here since its calculated value depends by up to 0.2 eV on where the alloy's cell is cut. The barrier for holes, on which the type of alignment rests, failed its check, and the face's effect, alloys with In or more Al, other substrates and the gaps are unchecked.", "properties": {"barrier for electrons": {"bar": "met", "least_change_taken_as_resolved": "0.2 eV"}}, "failed": {"barrier for holes": "an error in a change of 0.133 eV, against a bar of 0.06 and 0.125 for predicting no change"}}, "warnings": "An alloy is one small ordered cell, the interfaces are undoped, and the atoms don't vibrate. Whether a layer could be grown, or would relax its strain, separate or take another structure, is untested.", "definitions": "The barrier for electrons is the second layer's conduction edge less the first's, and that for holes is the first's valence edge less the second's. Of the four methods, the last is the result, and the only one that the check against measurements speaks of. The substrate only sets the lattice in the plane. Strain is positive under tension, against a lattice that in an alloy is interpolated linearly between calculated ones.", "barriers_from_the_first_layer_into_the_second_eV": {"r²SCAN": {"electrons": 0.857, "holes": -0.091}, "HSE06": {"electrons": 0.805, "holes": -0.057}, "dielectric-dependent hybrid": {"electrons": 0.935, "holes": 0.175}, "that hybrid with spin–orbit coupling": {"electrons": 0.935, "holes": 0.174}}, "calculated_alignment": "straddling (type I)", "layers": [{"material": "β-Al₀.₂₅Ga₁.₇₅O₃", "is_an_ordered_model_of_an_alloy": true, "strains_along_the_cell_vectors_in_the_plane_percent": [0.0, 0.0], "principal_strains_in_the_plane_percent": [0.0, 0.0], "strain_along_the_growth_percent": -0.02, "mean_bonds_A": {"Al–O": 1.944, "Ga–O": 1.994, "Ga–O in tetrahedra": 1.844}, "electronic_permittivity_r2scan": 3.66, "share_of_exact_exchange": 0.273, "orbitals_of_the_edges_r2scan": {"valence": {"O 2p": 0.985, "Ga 4p": 0.006, "Ga 3d": 0.006}, "conduction": {"O 2s": 0.314, "O 2p": 0.026, "Al 3s": 0.04, "Ga 4s": 0.607, "Ga 4p": 0.013}}, "gap_eV": {"r²SCAN": 3.199, "HSE06": 4.338, "dielectric-dependent hybrid": 5.296, "that hybrid with spin–orbit coupling": 5.297}, "structure_before_relaxing_A": {"symbols": ["O", "O", "O", "O", "O", "O", "O", "O", "O", "O", "O", "O", "Al", "Ga", "Ga", "Ga", "Ga", "Ga", "Ga", "Ga"], "cell": [[12.198, 0.0, 0.0], [0.0, 3.023, 0.0], [-1.383838, 0.0, 5.617047]], "positions": [[1.860448, 0.0, 0.617875], [7.959448, 1.5115, 0.617875], [5.694562, 0.0, 1.443581], [11.793562, 1.5115, 1.443581], [9.483009, 0.0, 2.45465], [3.384009, 1.5115, 2.45465], [1.331153, 0.0, 3.162398], [7.430153, 1.5115, 3.162398], [5.1196, 0.0, 4.173466], [-0.9794, 1.5115, 4.173466], [8.953714, 0.0, 4.999172], [2.854714, 1.5115, 4.999172], [7.616155, 0.0, 1.763753], [1.517155, 1.5115, 1.763753], [3.198007, 0.0, 3.853294], [9.297007, 1.5115, 3.853294], [10.816493, 0.0, 1.151495], [4.717493, 1.5115, 1.151495], [-0.002331, 0.0, 4.465552], [6.096669, 1.5115, 4.465552]]}, "structure_after_relaxing_A": {"symbols": ["O", "O", "O", "O", "O", "O", "O", "O", "O", "O", "O", "O", "Al", "Ga", "Ga", "Ga", "Ga", "Ga", "Ga", "Ga"], "cell": [[12.198, 0.0, 0.0], [0.0, 3.023, 0.0], [-1.392654, 0.0, 5.615972]], "positions": [[1.8468, -0.0, 0.60522], [7.918745, 1.5115, 0.66678], [5.764301, 0.0, 1.457642], [11.782381, 1.5115, 1.432715], [9.418602, -0.0, 2.414952], [3.397301, 1.5115, 2.453494], [1.335237, 0.0, 3.164698], [7.413583, 1.5115, 3.123184], [5.131485, 0.0, 4.188862], [-1.013173, 1.5115, 4.158635], [8.913346, -0.0, 4.986986], [2.871451, 1.5115, 5.023259], [7.596848, -0.0, 1.773062], [1.50402, 1.5115, 1.763857], [3.229262, 0.0, 3.862202], [9.281853, 1.5115, 3.82525], [10.782343, -0.0, 1.141464], [4.758623, 1.5115, 1.17413], [-0.010473, -0.0, 4.452689], [6.130927, 1.5115, 4.490641]]}}, {"material": "β-Al₁.₂₅Ga₀.₇₅O₃", "is_an_ordered_model_of_an_alloy": true, "strains_along_the_cell_vectors_in_the_plane_percent": [1.86, 2.2], "principal_strains_in_the_plane_percent": [1.86, 2.2], "strain_along_the_growth_percent": -1.1, "mean_bonds_A": {"Al–O": 1.952, "Al–O in tetrahedra": 1.796, "Ga–O in tetrahedra": 1.849}, "electronic_permittivity_r2scan": 3.27, "share_of_exact_exchange": 0.306, "orbitals_of_the_edges_r2scan": {"valence": {"O 2p": 0.98, "Al 3p": 0.006, "Ga 4p": 0.007}, "conduction": {"O 2s": 0.305, "O 2p": 0.062, "Al 3s": 0.247, "Ga 4s": 0.377}}, "gap_eV": {"r²SCAN": 3.965, "HSE06": 5.086, "dielectric-dependent hybrid": 6.406, "that hybrid with spin–orbit coupling": 6.407}, "structure_before_relaxing_A": {"symbols": ["O", "O", "O", "O", "O", "O", "O", "O", "O", "O", "O", "O", "Al", "Al", "Al", "Al", "Al", "Ga", "Ga", "Ga"], "cell": [[12.198, 0.0, 0.0], [0.0, 3.023, 0.0], [-1.356136, 0.0, 5.455792]], "positions": [[1.863495, 0.0, 0.600137], [7.962495, 1.5115, 0.600137], [5.701681, 0.0, 1.402139], [11.800681, 1.5115, 1.402139], [9.495115, 0.0, 2.384181], [3.396115, 1.5115, 2.384181], [1.34675, 0.0, 3.071611], [7.44575, 1.5115, 3.071611], [5.140183, 0.0, 4.053654], [-0.958817, 1.5115, 4.053654], [8.978369, 0.0, 4.855655], [2.879369, 1.5115, 4.855655], [7.624853, 0.0, 1.713119], [1.525853, 1.5115, 1.713119], [3.217011, 0.0, 3.742673], [9.316011, 1.5115, 3.742673], [10.822172, 0.0, 1.118437], [4.723172, 1.5115, 1.118437], [0.019692, 0.0, 4.337355], [6.118692, 1.5115, 4.337355]]}, "structure_after_relaxing_A": {"symbols": ["O", "O", "O", "O", "O", "O", "O", "O", "O", "O", "O", "O", "Al", "Al", "Al", "Al", "Al", "Ga", "Ga", "Ga"], "cell": [[12.198, 0.0, 0.0], [0.0, 3.023, 0.0], [-1.424619, 0.0, 5.461456]], "positions": [[1.760746, 0.0, 0.641743], [7.90791, 1.5115, 0.625101], [5.767199, 0.0, 1.435273], [11.769643, 1.5115, 1.413314], [9.472149, 0.0, 2.343993], [3.313379, 1.5115, 2.370609], [1.329025, 0.0, 3.079949], [7.474878, 1.5115, 3.093376], [5.020346, 0.0, 4.022249], [-1.068435, 1.5115, 4.027453], [9.02043, 0.0, 4.876323], [2.867001, 1.5115, 4.829412], [7.634719, 0.0, 1.724742], [1.457033, 1.5115, 1.728372], [3.165473, 0.0, 3.724419], [9.287171, 1.5115, 3.753422], [10.83909, 0.0, 1.141029], [4.740585, 1.5115, 1.143721], [-0.067182, 0.0, 4.326753], [6.042652, 1.5115, 4.313305]]}}], "superlattice": {"thicknesses_A": {"β-Al₀.₂₅Ga₁.₇₅O₃": 14.0, "β-Al₁.₂₅Ga₀.₇₅O₃": 13.7}, "atoms_held": [1, 4, 7, 10, 13, 16, 19, 21, 23, 25, 26, 28, 31, 34, 37, 39, 41, 44, 46, 48, 51, 53, 54, 56, 58, 60, 63, 66, 69, 72, 75, 78, 80, 82, 85, 88, 91, 93, 95, 98], "structure_before_relaxing_A": {"symbols": ["O", "O", "O", "O", "O", "O", "O", "O", "O", "O", "O", "O", "O", "O", "O", "O", "O", "O", "O", "O", "O", "O", "O", "O", "O", "O", "O", "O", "O", "O", "Al", "Al", "Al", "Ga", "Ga", "Ga", "Ga", "Ga", "Ga", "Ga", "Ga", "Ga", "Ga", "Ga", "Ga", "Ga", "Ga", "Ga", "Ga", "Ga", "O", "O", "O", "O", "O", "O", "O", "O", "O", "O", "O", "O", "O", "O", "O", "O", "O", "O", "O", "O", "O", "O", "O", "O", "O", "O", "O", "O", "O", "O", "Al", "Al", "Al", "Al", "Al", "Al", "Al", "Al", "Al", "Al", "Al", "Al", "Ga", "Ga", "Ga", "Ga", "Ga", "Ga", "Ga", "Ga"], "cell": [[12.198, 0.0, 0.0], [0.0, 3.023, 0.0], [5.154818, 0.0, 27.69357]], "positions": [[1.8468, 0.0, 0.60522], [12.652146, 0.0, 6.221192], [11.259492, 0.0, 11.837164], [7.918745, 1.5115, 0.66678], [6.526091, 1.5115, 6.282752], [5.133437, 1.5115, 11.898724], [5.764301, 0.0, 1.457642], [4.371647, 0.0, 7.073614], [2.978993, 0.0, 12.689586], [11.782381, 1.5115, 1.432715], [10.389727, 1.5115, 7.048687], [8.997073, 1.5115, 12.664659], [9.418602, 0.0, 2.414952], [8.025948, 0.0, 8.030924], [6.633294, 0.0, 13.646896], [3.397301, 1.5115, 2.453494], [2.004647, 1.5115, 8.069466], [12.809993, 1.5115, 13.685438], [1.335237, 0.0, 3.164698], [12.140583, 0.0, 8.78067], [7.413583, 1.5115, 3.123184], [6.020929, 1.5115, 8.739156], [5.131485, 0.0, 4.188862], [3.738831, 0.0, 9.804834], [11.184827, 1.5115, 4.158635], [9.792173, 1.5115, 9.774607], [8.913346, 0.0, 4.986986], [7.520692, 0.0, 10.602958], [2.871451, 1.5115, 5.023259], [13.676797, 1.5115, 10.639231], [7.596848, 0.0, 1.773062], [6.204194, 0.0, 7.389034], [4.81154, 0.0, 13.005006], [1.50402, 1.5115, 1.763857], [12.309366, 1.5115, 7.379829], [10.916712, 1.5115, 12.995801], [3.229262, 0.0, 3.862202], [1.836608, 0.0, 9.478174], [9.281853, 1.5115, 3.82525], [7.889199, 1.5115, 9.441222], [10.782343, 0.0, 1.141464], [9.389689, 0.0, 6.757436], [7.997035, 0.0, 12.373408], [4.758623, 1.5115, 1.17413], [3.365969, 1.5115, 6.790102], [14.171315, 1.5115, 12.406074], [12.187527, 0.0, 4.452689], [10.794873, 0.0, 10.068661], [6.130927, 1.5115, 4.490641], [4.738273, 1.5115, 10.106613], [9.764801, 0.0, 17.412401], [8.340182, 0.0, 22.873857], [3.713965, 1.5115, 17.395759], [14.487346, 1.5115, 22.857215], [13.771254, 0.0, 18.205931], [12.346635, 0.0, 23.667387], [7.575698, 1.5115, 18.183972], [6.151079, 1.5115, 23.645428], [5.278204, 0.0, 19.114651], [16.051585, 0.0, 24.576107], [11.317434, 1.5115, 19.141267], [9.892815, 1.5115, 24.602723], [10.757699, 0.0, 14.389151], [9.33308, 0.0, 19.850607], [7.908461, 0.0, 25.312063], [4.705552, 1.5115, 14.402578], [15.478933, 1.5115, 19.864034], [14.054314, 1.5115, 25.32549], [14.44902, 0.0, 15.331451], [13.024401, 0.0, 20.792907], [11.599782, 0.0, 26.254363], [8.360239, 1.5115, 15.336655], [6.93562, 1.5115, 20.798111], [5.511001, 1.5115, 26.259567], [6.251104, 0.0, 16.185525], [4.826485, 0.0, 21.646981], [15.599866, 0.0, 27.108437], [12.295675, 1.5115, 16.138614], [10.871056, 1.5115, 21.60007], [9.446437, 1.5115, 27.061526], [15.638774, 0.0, 18.4954], [14.214155, 0.0, 23.956856], [9.461088, 1.5115, 18.49903], [8.036469, 1.5115, 23.960486], [12.594147, 0.0, 15.033621], [11.169528, 0.0, 20.495077], [9.744909, 0.0, 25.956533], [6.517845, 1.5115, 15.062624], [5.093226, 1.5115, 20.52408], [15.866607, 1.5115, 25.985536], [6.645145, 0.0, 17.911687], [5.220526, 0.0, 23.373143], [12.74464, 1.5115, 17.914379], [11.320021, 1.5115, 23.375835], [9.361492, 0.0, 15.635955], [7.936873, 0.0, 21.097411], [6.512254, 0.0, 26.558867], [3.273326, 1.5115, 15.622507], [14.046707, 1.5115, 21.083963], [12.622088, 1.5115, 26.545419]]}, "structure_after_relaxing_A": {"symbols": ["O", "O", "O", "O", "O", "O", "O", "O", "O", "O", "O", "O", "O", "O", "O", "O", "O", "O", "O", "O", "O", "O", "O", "O", "O", "O", "O", "O", "O", "O", "Al", "Al", "Al", "Ga", "Ga", "Ga", "Ga", "Ga", "Ga", "Ga", "Ga", "Ga", "Ga", "Ga", "Ga", "Ga", "Ga", "Ga", "Ga", "Ga", "O", "O", "O", "O", "O", "O", "O", "O", "O", "O", "O", "O", "O", "O", "O", "O", "O", "O", "O", "O", "O", "O", "O", "O", "O", "O", "O", "O", "O", "O", "Al", "Al", "Al", "Al", "Al", "Al", "Al", "Al", "Al", "Al", "Al", "Al", "Ga", "Ga", "Ga", "Ga", "Ga", "Ga", "Ga", "Ga"], "cell": [[12.198, 0.0, 0.0], [0.0, 3.023, 0.0], [5.154818, 0.0, 27.69357]], "positions": [[1.858016, 0.0, 0.625596], [12.652146, 0.0, 6.221192], [11.266276, -0.0, 11.829199], [7.90638, 1.5115, 0.663165], [6.526091, 1.5115, 6.282752], [5.149973, 1.5115, 11.903906], [5.757263, -0.0, 1.461765], [4.371647, 0.0, 7.073614], [2.999341, 0.0, 12.693138], [11.784968, 1.5115, 1.456446], [10.389727, 1.5115, 7.048687], [9.000371, 1.5115, 12.645742], [9.416679, -0.0, 2.406394], [8.025948, 0.0, 8.030924], [6.636334, 0.0, 13.685557], [3.400619, 1.5115, 2.455943], [2.004647, 1.5115, 8.069466], [12.807094, 1.5115, 13.687871], [1.339437, 0.0, 3.174839], [12.140583, 0.0, 8.78067], [7.413569, 1.5115, 3.122997], [6.020929, 1.5115, 8.739156], [5.133245, 0.0, 4.192741], [3.738831, 0.0, 9.804834], [11.183345, 1.5115, 4.163925], [9.792173, 1.5115, 9.774607], [8.913346, 0.0, 4.986986], [7.517811, 0.0, 10.607246], [2.871451, 1.5115, 5.023259], [13.683488, 1.5115, 10.643386], [7.589368, -0.0, 1.77629], [6.204194, 0.0, 7.389034], [4.840559, 0.0, 13.011323], [1.50357, 1.5115, 1.782651], [12.309366, 1.5115, 7.379829], [10.91751, 1.5115, 12.979346], [3.234658, 0.0, 3.864271], [1.836608, 0.0, 9.478174], [9.28297, 1.5115, 3.822759], [7.889199, 1.5115, 9.441222], [10.78897, 0.0, 1.136424], [9.389689, 0.0, 6.757436], [7.98287, -0.0, 12.385045], [4.751772, 1.5115, 1.16313], [3.365969, 1.5115, 6.790102], [14.176559, 1.5115, 12.409915], [12.187527, 0.0, 4.452689], [10.792197, -0.0, 10.063632], [6.130927, 1.5115, 4.490641], [4.740411, 1.5115, 10.109537], [9.752664, -0.0, 17.400834], [8.340182, 0.0, 22.873857], [3.714856, 1.5115, 17.398122], [14.487346, 1.5115, 22.857215], [13.771254, 0.0, 18.205931], [12.341177, -0.0, 23.661882], [7.575698, 1.5115, 18.183972], [6.148897, 1.5115, 23.656219], [5.278204, 0.0, 19.114651], [16.050494, -0.0, 24.565753], [11.317434, 1.5115, 19.141267], [9.897715, 1.5115, 24.610408], [10.778273, 0.0, 14.39812], [9.33308, 0.0, 19.850607], [7.911258, 0.0, 25.316942], [4.678, 1.5115, 14.387137], [15.478933, 1.5115, 19.864034], [14.042022, 1.5115, 25.309684], [14.458683, 0.0, 15.331484], [13.024401, 0.0, 20.792907], [11.616911, 0.0, 26.269106], [8.349095, 1.5115, 15.299152], [6.93562, 1.5115, 20.798111], [5.50089, 1.5115, 26.286507], [6.23692, -0.0, 16.192176], [4.826485, 0.0, 21.646981], [15.548523, -0.0, 27.042211], [12.307757, 1.5115, 16.137134], [10.871056, 1.5115, 21.60007], [9.465543, 1.5115, 27.074846], [15.638774, 0.0, 18.4954], [14.198187, -0.0, 23.953735], [9.461088, 1.5115, 18.49903], [8.042506, 1.5115, 23.967269], [12.613026, 0.0, 15.034503], [11.169528, 0.0, 20.495077], [9.7581, 0.0, 25.972654], [6.491654, 1.5115, 15.065144], [5.093226, 1.5115, 20.52408], [15.859894, 1.5115, 25.947109], [6.644738, 0.0, 17.914358], [5.220526, 0.0, 23.373143], [12.745826, 1.5115, 17.913061], [11.320021, 1.5115, 23.375835], [9.352989, -0.0, 15.616021], [7.936873, 0.0, 21.097411], [6.515664, 0.0, 26.565204], [3.271062, 1.5115, 15.625171], [14.046707, 1.5115, 21.083963], [12.638793, 1.5115, 26.57413]]}}, "run_times": ["r²SCAN relaxation of a strained layer in the DFT code, 2 runs (20 atoms): 27 to 33 s each on 16 vCPUs (AMD EPYC).", "r²SCAN bands and permittivity of a strained layer in the DFT code, 2 runs (20 atoms): 58 to 87 s each on 16 vCPUs (AMD EPYC).", "r²SCAN, HSE06, dielectric-dependent hybrid and spin–orbit levels of a strained layer in the DFT code, 2 runs (20 atoms): 90 to 97 s each on 16 vCPUs (AMD EPYC).", "r²SCAN relaxation of the superlattice (100 atoms): 63 s on 16 vCPUs (AMD EPYC)."]}